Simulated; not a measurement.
{"material": "amorphous Ta₀.₈Ge₀.₂O₂.₄ on 4H-SiC", "family": "amorphous insulators on GaN and silicon carbide", "design": {"channel": "4H-SiC", "host": "Ta", "guest": "Ge", "share": 0.2, "nitrogen": 0}, "what": "one cell of amorphous Ta₀.₈Ge₀.₂O₂.₄", "formula": "Ta24Ge6O72", "method": "Quenched from the melt with the learned potential PET-MAD, which also gave the vibrations, and relaxed with its cell in r²SCAN (our DFT code). The gap with vibrations is from one snapshot, so its difference from the gap at rest is noisy. A gap is at Γ. It passes over one filled level for every 20 anions, and up to as many empty ones that are spread over fewer than ten atoms. The optical permittivity is from r²SCAN in VASP.", "check_against_measurements": {"summary": "Barriers for holes were compared with 18 photoemission values from three groups, mostly of simple oxides on GaN. A change of insulator within one group's values was 0.63 eV off, against 1.03 eV for predicting no change, but among the metal oxides alone it was hardly better than predicting no change. Barriers for electrons failed the same check (1.6 eV off, no better than no change), and oxynitrides, the interface's own dipole and the other properties are unchecked.", "properties": {"barrier for holes": {"bar": "missed, with an error in a change of 0.63 eV, where 0.5 was allowed and predicting no change gives 1.03", "least_change_taken_as_resolved": "0.65 eV"}}, "failed": {"barrier for electrons": "an error in a change of 1.63 eV, against a bar of 0.50 and 1.60 for predicting no change"}}, "known_limit": "Against 12 measured cases on GaN and SiC, ten of this method's conduction edges were within about 0.8 eV, as often high as low. MgO's was about 3 eV too low, and that of an oxide of Al and Ti 1.5 eV too high. So a change in the barrier for electrons between insulators was no better than predicting none.", "caveats": ["By our own rule, a cell is partly crystallised if its cations' strongest Bragg peak is over half a perfect crystal's. Glassy ones have 0.15 to 0.4 of it, and some lie between.", "The hybrid's gaps of these glasses can miss those of real films by about 2 eV either way. Silica's is 9.9 eV against a measured 8.9 (Afanas'ev and Stesmans, 2000), and MgO's barriers on GaN are 2.3 eV for holes and 0.1 for electrons, against a measured 1.2 and 2.8 (Supardan and colleagues, 2019)."], "quench_ps": 14.7, "partly_crystallised": false, "density_g_cm3": 6.754, "optical_permittivity_zz": 3.883, "gap_ev": {"r2scan": 3.985, "hse06": 5.041, "dielectric_dependent_pbe0": 5.883, "dielectric_dependent_pbe0_with_vibrations": 5.561}, "cations": {"Ge": {"anions_around": 4.167, "median_bond_angstrom": 1.746}, "Ta": {"anions_around": 5.75, "median_bond_angstrom": 1.965}}, "largest_force_left_ev_angstrom": 0.022, "structure_from_learned_potential": {"lattice_angstrom": [[11.328, 0.0, 0.0], [0.0, 11.328, 0.0], [0.0, 0.0, 11.328]], "sites_fractional": [["O", 0.1782, 0.3123, 0.1579], ["O", 0.2577, 0.9345, 0.7639], ["O", 0.8132, 0.5471, 0.0772], ["O", 0.3636, 0.067, 0.4255], ["Ta", 0.8475, 0.8918, 0.9913], ["O", 0.8736, 0.729, 0.9484], ["O", 0.0337, 0.3058, 0.7036], ["O", 0.1824, 0.9674, 0.2511], ["O", 0.5488, 0.4009, 0.4405], ["Ta", 0.3585, 0.0652, 0.7776], ["Ge", 0.5597, 0.9162, 0.9285], ["Ta", 0.7068, 0.3807, 0.4034], ["O", 0.4185, 0.4679, 0.2458], ["O", 0.7379, 0.4561, 0.781], ["Ge", 0.4589, 0.0866, 0.5446], ["O", 0.5999, 0.1076, 0.4915], ["O", 0.2482, 0.4155, 0.7729], ["Ta", 0.7558, 0.1735, 0.1445], ["O", 0.9856, 0.0699, 0.6759], ["O", 0.0969, 0.3271, 0.9398], ["O", 0.9385, 0.1024, 0.4748], ["O", 0.4881, 0.4752, 0.7849], ["O", 0.3762, 0.2342, 0.8464], ["O", 0.4237, 0.8779, 0.2853], ["Ta", 0.2878, 0.9222, 0.3775], ["O", 0.9722, 0.4005, 0.2296], ["Ta", 0.0562, 0.6931, 0.6907], ["Ta", 0.1034, 0.3213, 0.3067], ["O", 0.3614, 0.4097, 0.571], ["O", 0.0093, 0.3302, 0.473], ["O", 0.8059, 0.224, 0.7281], ["O", 0.365, 0.853, 0.5158], ["O", 0.1884, 0.085, 0.8894], ["O", 0.031, 0.5182, 0.6408], ["Ta", 0.1772, 0.2028, 0.024], ["Ge", 0.9688, 0.4768, 0.5049], ["O", 0.9808, 0.903, 0.3639], ["Ge", 0.6855, 0.3127, 0.7689], ["Ta", 0.0209, 0.0165, 0.2353], ["Ta", 0.0313, 0.731, 0.3608], ["O", 0.2069, 0.6837, 0.6223], ["O", 0.0444, 0.5672, 0.4057], ["Ta", 0.9339, 0.4392, 0.0681], ["O", 0.7766, 0.0455, 0.0494], ["O", 0.6238, 0.7312, 0.3123], ["Ta", 0.8109, 0.5968, 0.8526], ["Ta", 0.1531, 0.6857, 0.0601], ["Ta", 0.5834, 0.873, 0.2291], ["Ta", 0.4859, 0.2288, 0.9965], ["O", 0.7979, 0.953, 0.5134], ["O", 0.2946, 0.646, 0.1328], ["O", 0.5265, 0.9096, 0.0777], ["O", 0.8156, 0.4747, 0.501], ["O", 0.1578, 0.8189, 0.9567], ["O", 0.8802, 0.6631, 0.7241], ["O", 0.0507, 0.8597, 0.7213], ["O", 0.0627, 0.1123, 0.0929], ["O", 0.3379, 0.1717, 0.0624], ["O", 0.9311, 0.4703, 0.8928], ["O", 0.2406, 0.3833, 0.3796], ["O", 0.4808, 0.0516, 0.9014], ["O", 0.1906, 0.7729, 0.3814], ["Ta", 0.9961, 0.9494, 0.549], ["Ge", 0.3433, 0.7113, 0.5588], ["O", 0.7266, 0.8047, 0.1276], ["Ta", 0.4907, 0.6484, 0.8188], ["O", 0.8722, 0.6868, 0.2915], ["O", 0.5648, 0.2902, 0.6737], ["O", 0.991, 0.7645, 0.5319], ["O", 0.4713, 0.9972, 0.673], ["O", 0.0745, 0.5399, 0.0584], ["O", 0.5871, 0.1781, 0.1167], ["O", 0.3694, 0.6162, 0.438], ["O", 0.8604, 0.1005, 0.2656], ["O", 0.8415, 0.2918, 0.0656], ["O", 0.9457, 0.9137, 0.1312], ["O", 0.104, 0.6095, 0.8278], ["O", 0.086, 0.1641, 0.3177], ["O", 0.4514, 0.6708, 0.6596], ["O", 0.7063, 0.9044, 0.8902], ["Ta", 0.735, 0.6517, 0.2118], ["Ta", 0.7567, 0.0809, 0.4251], ["O", 0.7046, 0.2534, 0.2962], ["O", 0.783, 0.2436, 0.5023], ["O", 0.97, 0.9593, 0.9039], ["O", 0.6616, 0.9995, 0.2948], ["Ta", 0.432, 0.5428, 0.0957], ["O", 0.148, 0.9704, 0.5045], ["Ta", 0.3875, 0.4575, 0.4103], ["Ta", 0.4087, 0.3512, 0.7159], ["O", 0.5732, 0.6131, 0.1124], ["Ge", 0.1205, 0.9372, 0.8535], ["O", 0.4748, 0.8134, 0.8548], ["O", 0.3591, 0.1776, 0.6381], ["O", 0.4556, 0.3888, 0.0288], ["O", 0.6227, 0.2611, 0.9005], ["Ta", 0.9268, 0.2126, 0.6122], ["O", 0.0758, 0.7369, 0.1894], ["O", 0.7136, 0.4956, 0.2865], ["O", 0.3855, 0.6051, 0.9384], ["Ta", 0.0904, 0.4299, 0.7992], ["O", 0.6503, 0.651, 0.8617]]}, "structure_after_r2scan": {"lattice_angstrom": [[10.934, -0.044, 0.135], [-0.044, 11.329, 0.053], [0.135, 0.053, 11.773]], "sites_fractional": [["O", 0.1256, 0.327, 0.1367], ["O", 0.2687, 0.9311, 0.776], ["O", 0.8541, 0.548, 0.107], ["O", 0.3597, 0.0745, 0.4379], ["Ta", 0.8469, 0.8847, 0.0003], ["O", 0.8626, 0.7231, 0.9474], ["O", 0.0114, 0.3034, 0.7004], ["O", 0.1919, 0.9657, 0.2553], ["O", 0.5458, 0.3878, 0.4402], ["Ta", 0.3627, 0.0693, 0.7846], ["Ge", 0.5522, 0.9147, 0.9409], ["Ta", 0.7086, 0.3789, 0.3936], ["O", 0.439, 0.4788, 0.2521], ["O", 0.7482, 0.4557, 0.7655], ["Ge", 0.4556, 0.0896, 0.5521], ["O", 0.5979, 0.1094, 0.4883], ["O", 0.2279, 0.4029, 0.768], ["Ta", 0.7605, 0.172, 0.1455], ["O", 0.9681, 0.0574, 0.6627], ["O", 0.0764, 0.328, 0.9341], ["O", 0.9396, 0.1034, 0.4644], ["O", 0.4623, 0.4791, 0.7838], ["O", 0.3771, 0.2382, 0.846], ["O", 0.428, 0.8874, 0.2944], ["Ta", 0.2888, 0.9275, 0.3871], ["O", 0.9581, 0.4089, 0.2487], ["Ta", 0.0511, 0.6948, 0.6809], ["Ta", 0.0946, 0.3226, 0.3054], ["O", 0.3462, 0.4063, 0.5632], ["O", 0.0165, 0.3287, 0.4709], ["O", 0.7862, 0.2132, 0.7099], ["O", 0.3752, 0.8569, 0.5175], ["O", 0.187, 0.0869, 0.8862], ["O", 0.0157, 0.515, 0.6381], ["Ta", 0.1665, 0.203, 0.0112], ["Ge", 0.9704, 0.4746, 0.5029], ["O", 0.9822, 0.8996, 0.3594], ["Ge", 0.6806, 0.3182, 0.758], ["Ta", 0.027, 0.0094, 0.2308], ["Ta", 0.0368, 0.729, 0.3598], ["O", 0.2059, 0.6789, 0.61], ["O", 0.0539, 0.5687, 0.4122], ["Ta", 0.971, 0.4279, 0.0772], ["O", 0.7853, 0.0429, 0.0566], ["O", 0.6184, 0.7254, 0.2987], ["Ta", 0.8073, 0.5985, 0.8483], ["Ta", 0.1842, 0.6884, 0.0712], ["Ta", 0.5858, 0.8709, 0.2297], ["Ta", 0.4874, 0.2387, 0.9906], ["O", 0.7909, 0.9492, 0.4991], ["O", 0.3252, 0.6639, 0.1557], ["O", 0.5201, 0.902, 0.0848], ["O", 0.8132, 0.4751, 0.4886], ["O", 0.1715, 0.8169, 0.9668], ["O", 0.8692, 0.6732, 0.7229], ["O", 0.0612, 0.8469, 0.7372], ["O", 0.0662, 0.1037, 0.0905], ["O", 0.3265, 0.1908, 0.0603], ["O", 0.9224, 0.4779, 0.9089], ["O", 0.2442, 0.3871, 0.3547], ["O", 0.4788, 0.0528, 0.9092], ["O", 0.1996, 0.7742, 0.3878], ["Ta", 0.9832, 0.9484, 0.5354], ["Ge", 0.3519, 0.7146, 0.5609], ["O", 0.7384, 0.8049, 0.1303], ["Ta", 0.4723, 0.6476, 0.8285], ["O", 0.8723, 0.6883, 0.3039], ["O", 0.5562, 0.3026, 0.669], ["O", 0.9868, 0.7681, 0.5309], ["O", 0.4802, 0.0075, 0.6784], ["O", 0.108, 0.5436, 0.0488], ["O", 0.5895, 0.1842, 0.1047], ["O", 0.3898, 0.616, 0.4498], ["O", 0.8666, 0.0969, 0.2628], ["O", 0.8561, 0.29, 0.075], ["O", 0.9582, 0.9034, 0.1305], ["O", 0.0949, 0.6022, 0.8097], ["O", 0.0929, 0.1648, 0.3038], ["O", 0.4447, 0.6833, 0.675], ["O", 0.7047, 0.9059, 0.9039], ["Ta", 0.7498, 0.6454, 0.2071], ["Ta", 0.7554, 0.0819, 0.4158], ["O", 0.7057, 0.2492, 0.2921], ["O", 0.7838, 0.2448, 0.4912], ["O", 0.9748, 0.9512, 0.9102], ["O", 0.6635, 0.0023, 0.2899], ["Ta", 0.4457, 0.5461, 0.1055], ["O", 0.1454, 0.9688, 0.5027], ["Ta", 0.39, 0.459, 0.4106], ["Ta", 0.3909, 0.3537, 0.7085], ["O", 0.597, 0.608, 0.099], ["Ge", 0.127, 0.9251, 0.8604], ["O", 0.4678, 0.8118, 0.8693], ["O", 0.3502, 0.1778, 0.6456], ["O", 0.4595, 0.3947, 0.0324], ["O", 0.6234, 0.2714, 0.8912], ["Ta", 0.9181, 0.2061, 0.6049], ["O", 0.0898, 0.723, 0.198], ["O", 0.704, 0.4972, 0.2846], ["O", 0.3672, 0.6069, 0.9561], ["Ta", 0.0657, 0.4307, 0.7935], ["O", 0.6374, 0.6375, 0.8626]]}, "run_times": ["r²SCAN and HSE06 on the channel's crystal in our DFT code (8 atoms): 8 s on 16 vCPUs (Intel Xeon).", "melt, quench and vibrations of the glass with PET-MAD, 6 runs (102 atoms): 1,553 to 2,145 s each on 4 vCPUs (AMD EPYC).", "r²SCAN relaxation of the glass in our DFT code, 6 runs (102 atoms): 282 to 823 s each on 16 vCPUs (Intel Xeon).", "levels of the glass in our DFT code, once with HSE06 and twice with dielectric-dependent PBE0, 6 runs (102 atoms): 458 to 1,643 s each on 16 vCPUs (Intel Xeon).", "melt and quench of the insulator on the channel with PET-MAD, 10 runs (282 atoms): 891 to 1,731 s each on 16 vCPUs (AMD EPYC, Intel Xeon).", "r²SCAN relaxation of the stack in our DFT code, 10 runs (378 atoms): 292 to 641 s each on 16 vCPUs (Intel Xeon)."]}